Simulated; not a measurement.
{"property": "how strain changes a hop's barrier", "host": "silicon", "formula": "Si", "defect": "an interstitial Ta", "symbol": "Ta_i", "method": "Plane-wave PAW DFT, in a supercell of 256 sites with one k-point away from Γ, Gaussian smearing of 0.01 eV and no symmetry, at 0 K and without vibrations, dispersion or spin–orbit coupling. The starts are the lowest form and the highest saddle of the lowest path for long-range travel that a search with elastic bands had found in r²SCAN, without strain and with an older build. r²SCAN relaxed the atoms to 0.005 eV/Å without strain, and to 0.01 at each strain of the series. The saddle, to twice those forces, came from a minimum-mode search that tested its curvature and order once but not its ends, and was mostly followed by relaxations across that mode and our own Newton steps along it. HSE06 and PBEsol each moved the atoms again, without strain. Each method has its own lattice and elastic constants, and its cutoff's middle is 450 eV in r²SCAN, 390 eV in HSE06 and 390 eV in PBEsol. Each relaxed cell was searched for lower electronic states, with an open shell's net spin held. A strained one starts from the unstrained structure and magnetic order, so another form may come lower under strain. Dipoles come from the stress less the perfect supercell's, averaged over the defect's own symmetry.", "known_error": "This kind missed its check against measurements. The main methods missed five measured migration volumes, all small, by 93% of their mean size on average. Only one was in a host with a gap, germanium, where r²SCAN has the right sign but over twice the size. No saddle's anisotropy was checked. A migration volume can depend on the supercell's size, mostly in oxides and Ge. In r²SCAN a larger supercell changed 13 of 77 migration volumes by over 10% and 0.5 Å³, with a median of 19% among those. Ten of them were among the 32 in oxides, and two among the five in Ge.", "definitions": "Strain and stress are positive in tension. The conventional cell's a lies along x and its b in the plane of x and y, and tensors are listed as xx, yy, zz, yz, xz and xy. The elastic dipole is minus the formation energy's slope in the strain, with the atoms' chemical potentials fixed. The relaxation volume is that energy's slope in the pressure, where 1 Å³ is 6.24 meV/GPa. It's the crystal's change of volume at a fixed number of sites. An atom's listed neighbours are only its nearest, and may leave out bonds that are over about a tenth longer. The barrier is the saddle's energy over the lowest form's, which needn't lie beside it, and leaves out the defect's formation. The migration dipole is the saddle's less the mean over the lowest form's orientations, and a positive migration volume means that pressure raises the barrier. Under biaxial strain the crystal is a film on the named plane with a free face, and under uniaxial stress a bar along the named direction with free sides, both by linear elasticity. Slopes are for the printed orientation under each equivalent plane or direction. The series takes at each sign the one that lowers the energy most, as if the defect could turn, and does so for the form and the saddle separately, so it gives the easiest copy of this hop, which needn't be enough for long-range travel. The barrier's slopes hold only while a strain splits the lowest form's orientations by less than kT.", "notes": ["By the search, a change of spin on the way could lower the barrier.", "This charge needn't be the stable one at a given Fermi level.", "At a biaxial strain of -2% in r²SCAN, the saddle may have changed its form, as its spin moved."], "host_crystal": {"space_group": "Fd-3m", "a_b_c_Å": {"r²SCAN": [5.444, 5.444, 5.444], "HSE06": [5.439, 5.439, 5.439], "PBEsol": [5.432, 5.432, 5.432]}, "volume_per_atom_Å3": {"r²SCAN": 20.17, "HSE06": 20.11, "PBEsol": 20.04}, "bulk_modulus_GPa": {"r²SCAN": 97, "HSE06": 98, "PBEsol": 94}, "elastic_constants_in_r²SCAN_GPa": {"C11": 168, "C12": 61, "C44": 81}, "band_gap_eV": {"r²SCAN": 0.77, "HSE06": 1.14, "PBEsol": 0.47}, "gap_under_pressure_meV_per_GPa": {"r²SCAN": -17.7, "HSE06": -17.8, "PBEsol": -18.8}}, "lowest_form": {"charge": 0, "net_spin_μB": 1, "structure_in_r²SCAN": {"point_group_within_0.04_Å": "3m", "in_words": "One Ta lies between the sites, with 4 Si at 2.46 to 2.51 Å and 6 Si at 2.74 to 2.81 Å. The largest moments, in μB, are 0.33 on Ta.", "nearest_atoms_Å": ["Ta 0.00 0.00 0.00", "Si -1.44 -1.44 1.38", "Si 1.38 -1.44 -1.44", "Si -1.44 1.38 -1.44", "Si 1.45 1.45 1.45", "Si 2.74 0.02 0.02", "Si 0.02 2.74 0.02", "Si 0.02 0.02 2.74", "Si 0.00 0.00 -2.81", "Si 0.00 -2.81 0.00", "Si -2.81 0.00 0.00"]}, "Bader_charges_and_volumes_in_r²SCAN": "Ta +0.77 e and 16.4 Å³", "elastic_dipole_eV": {"r²SCAN": [3.8, 3.8, 3.8, 0.4, 0.4, 0.4], "HSE06": [3.9, 3.9, 3.9, 0.5, 0.5, 0.5], "PBEsol": [2.7, 2.7, 2.7, 0.2, 0.2, 0.2]}, "relaxation_volume_Å3": {"r²SCAN": 6.3, "HSE06": 6.4, "PBEsol": 4.6}}, "saddle": {"charge": 0, "net_spin_μB": 1, "structure_in_r²SCAN": {"point_group_within_0.04_Å": "-1", "in_words": "One Ta lies between the sites, with 6 Si at 2.44 to 2.52 Å. The largest moments, in μB, are 0.58 on Ta.", "nearest_atoms_Å": ["Ta 0.00 0.00 0.00", "Si -0.61 -0.79 -2.23", "Si 0.61 0.79 2.23", "Si 2.24 -0.86 0.61", "Si -2.24 0.86 -0.61", "Si 0.79 -2.29 -0.72", "Si -0.79 2.29 0.72"]}, "elastic_dipole_eV": {"r²SCAN": [10.6, 13.2, 13.4, 2.6, -2.0, -3.5], "HSE06": [10.2, 14.0, 13.8, 2.2, -2.0, -3.3], "PBEsol": [11.5, 11.5, 11.5, -0.1, -0.1, 0.1]}, "relaxation_volume_Å3": {"r²SCAN": 20.5, "HSE06": 20.7, "PBEsol": 19.7}}, "hop": {"largest_moves_between_its_ends": "Ta by (-1.4, -1.4, 1.4) Å", "barrier_eV": {"r²SCAN": 2.54, "HSE06": 2.58, "PBEsol": 2.67}, "migration_dipole_eV": {"r²SCAN": [6.7, 9.4, 9.5, 2.6, -2.0, -3.5], "HSE06": [6.3, 10.1, 9.9, 2.2, -2.0, -3.3], "PBEsol": [8.8, 8.8, 8.8, -0.1, -0.1, 0.1]}, "migration_volume_Å3": {"r²SCAN": 14.2, "HSE06": 14.3, "PBEsol": 15.1}, "slopes_of_the_barrier": {"meV_per_%_of_biaxial_strain": {"(0 0 1)": {"r²SCAN": -91, "HSE06": -90, "PBEsol": -106}, "(0 1 0)": {"r²SCAN": -94, "HSE06": -87, "PBEsol": -106}, "(1 0 0)": {"r²SCAN": -140, "HSE06": -153, "PBEsol": -106}}, "meV_per_%_of_strain_under_uniaxial_stress": {"[1 1 0]": {"r²SCAN": -6, "HSE06": -7, "PBEsol": -51}, "[1 -1 0]": {"r²SCAN": -80, "HSE06": -78, "PBEsol": -48}, "[1 0 -1]": {"r²SCAN": -65, "HSE06": -61, "PBEsol": -51}, "[0 1 1]": {"r²SCAN": -94, "HSE06": -95, "PBEsol": -48}, "[1 0 1]": {"r²SCAN": -23, "HSE06": -20, "PBEsol": -48}, "[0 1 -1]": {"r²SCAN": -37, "HSE06": -48, "PBEsol": -51}}}, "classical_rates_with_an_assumed_prefactor_of_1e13_per_s": {"at_400_°C": {"log10_of_hops_per_s": {"r²SCAN": -6.0, "HSE06": -6.3, "PBEsol": -7.0}, "factor_at_1_GPa_of_pressure": {"r²SCAN": 0.22, "HSE06": 0.21, "PBEsol": 0.2}, "range_of_the_methods_in_decades": 1.0}, "at_1000_°C": {"log10_of_hops_per_s": {"r²SCAN": 3.0, "HSE06": 2.8, "PBEsol": 2.4}, "factor_at_1_GPa_of_pressure": {"r²SCAN": 0.45, "HSE06": 0.44, "PBEsol": 0.42}, "range_of_the_methods_in_decades": 0.5}}}, "agreement_of_the_methods": "Each of the defect's volumes and slopes has 3 methods. Of the 12 that aren't close to zero, they agree on every sign, and their range is a median 27% of the largest size.", "series_in_r²SCAN": {"hydrostatic_pressure": {"volume_change_%": [-1.5, 0.0, 1.5], "pressure_GPa": [1.5, 0.0, -1.4], "lowest_form": {"change_in_formation_energy_meV": [60, 0, -55], "mean_distance_from_Ta_to_its_7_nearest_Si_Å": [2.575, 2.586, 2.596]}, "saddle": {"change_in_formation_energy_meV": [188, 0, -183], "mean_distance_from_Ta_to_its_6_nearest_Si_Å": [2.473, 2.481, 2.488]}, "barrier_eV": [2.665, 2.537, 2.408]}, "biaxial_strain_on_(0 0 1)_unless_another_is_named": {"strain_%": [-2.0, -1.0, 0.0, 1.0, 2.0], "stress_GPa": [-3.91, -1.9, 0.0, 1.78, 3.46], "volume_change_per_unit_strain": 1.27, "lowest_form": {"change_in_formation_energy_meV": [74, 43, 0, -53, -113], "mean_distance_from_Ta_to_its_7_nearest_Si_Å": [2.575, 2.579, 2.586, 2.596, 2.608]}, "saddle": {"plane": ["(0 0 1)", "(0 0 1)", null, "(1 0 0)", "(1 0 0)"], "change_in_formation_energy_meV": [220, 128, 0, -207, -445], "mean_distance_from_Ta_to_its_6_nearest_Si_Å": [2.467, 2.473, 2.481, 2.487, 2.494]}, "barrier_eV": [2.682, 2.621, 2.537, 2.383, 2.205]}, "uniaxial_stress_along_[1 1 0]_unless_another_is_named": {"strain_%": [-1.0, 0.0, 1.0], "stress_GPa": [-1.76, 0.0, 1.69], "volume_change_per_unit_strain": 0.59, "lowest_form": {"direction": ["[1 -1 0]", null, "[1 1 0]"], "change_in_formation_energy_meV": [14, 0, -33], "mean_distance_from_Ta_to_its_7_nearest_Si_Å": [2.581, 2.586, 2.59]}, "saddle": {"direction": ["[1 1 0]", null, "[0 1 1]"], "change_in_formation_energy_meV": [19, 0, -123], "mean_distance_from_Ta_to_its_6_nearest_Si_Å": [2.482, 2.481, 2.489]}, "barrier_eV": [2.542, 2.537, 2.447]}}, "run_times": ["r²SCAN relaxation and search for lower states of the perfect supercell, in the DFT code (256 atoms): 158 s on 16 vCPUs (AMD EPYC).", "r²SCAN relaxation and search for lower states, in the DFT code (257 atoms): 618 s on 16 vCPUs (AMD EPYC).", "r²SCAN relaxations and searches for lower states under strain of the perfect supercell, in the DFT code, 6 runs (256 atoms): 170 to 336 s each on 16 vCPUs (AMD EPYC).", "r²SCAN relaxations and searches for lower states under strain, in the DFT code (257 atoms): 2,778 s on 16 vCPUs (AMD EPYC).", "r²SCAN saddle search and search for lower states, in the DFT code (257 atoms): 3,990 s on 16 vCPUs (AMD EPYC).", "r²SCAN saddle searches and searches for lower states under strain, in the DFT code (257 atoms): 5,922 s on 16 vCPUs (AMD EPYC).", "HSE06 relaxation and search for lower states of the perfect supercell, in the DFT code (256 atoms): 30 s on one H200.", "HSE06 relaxation and search for lower states, in the DFT code (257 atoms): 52 s on one H200.", "HSE06 saddle search and search for lower states, in the DFT code (257 atoms): 83 s on one H200.", "PBEsol relaxation and search for lower states of the perfect supercell, in the DFT code (256 atoms): 60 s on 16 vCPUs (AMD EPYC).", "PBEsol relaxation and search for lower states, in the DFT code (257 atoms): 312 s on 16 vCPUs (AMD EPYC).", "PBEsol saddle search and search for lower states, in the DFT code (257 atoms): 451 s on 16 vCPUs (AMD EPYC)."]}